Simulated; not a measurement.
{"series": "Single impacts of O at 25 eV on a rearranged form of amorphous SiO₂ with F, along the normal", "what_changes": "the aim", "about": "These values are gathered from the members' own records, and the series may have further members that aren't given here. A pair of members is compared in the methods that have both. The methods disagree on it if two put it in opposite orders, each by more than any stated margin, and it's otherwise too close to tell if one is within that margin. Signs are counted likewise. A percentage is null where the mean size is within the margin. Agreement between methods doesn't show that they're right.", "quantities": [{"quantity": "the share of its energy that the projectile takes away, in %", "methods_and_checks": ["Each value is from one trajectory of a neutral atom into a slab at rest, by Born–Oppenheimer dynamics in VASP in the functional that is named. It hasn't been checked against measurements. The periodic cells are small, which can change what leaves and the damage. Such cells were tested against much larger ones with Ar, on a learned potential. Where either cell lost an atom off its top, both lost as many in about 70%. The counts of broken bonds differed by 28% of their mean. Bonds are judged by distance."], "members": [{"member": "a point 0.1 Å from the highest Si atom", "note": "In r²SCAN: The O is reflected, and keeps 5.49 eV (22.0% of its energy). Nothing else leaves within 131 fs. The computing time ran out before the impact was over, so the slab wasn't relaxed. The run in r²SCAN was stopped early, at 131 fs. Its own record lists a doubt.", "r²SCAN": 22.0}, {"member": "point 1 of an evenly scattered sequence", "note": "In r²SCAN: The O stays, and once relaxed lies 1.2 Å beneath the host's top, bonded to 1 Si and 1 O (1.45 to 1.68 Å). Nothing leaves within 227 fs. Once relaxed, atoms of the slab that have moved by over 1 Å: 1 Si and 1 F (the deepest began 2.3 Å beneath the host's top). The furthest move is 1.79 Å. Bonds between its remaining atoms that are broken: 1 Si–F and 1 Si–O. New ones: 1 Si–O and 1 Si–F (1.72 to 1.84 Å). Its own record lists a doubt.", "r²SCAN": 0.0}]}, {"quantity": "the projectile's greatest depth beneath the host's highest atom, in Å", "methods_and_checks": ["Each value is from one trajectory of a neutral atom into a slab at rest, by Born–Oppenheimer dynamics in VASP in the functional that is named. It hasn't been checked against measurements."], "members": [{"member": "a point 0.1 Å from the highest Si atom", "note": "The run in r²SCAN was stopped early, at 131 fs. Its own record lists a doubt.", "r²SCAN": -0.62}, {"member": "point 1 of an evenly scattered sequence", "note": "Its own record lists a doubt.", "r²SCAN": 1.5}]}, {"quantity": "the greatest kinetic energy of any of the slab's atoms, in eV", "methods_and_checks": ["Each value is from one trajectory of a neutral atom into a slab at rest, by Born–Oppenheimer dynamics in VASP in the functional that is named. It hasn't been checked against measurements."], "members": [{"member": "a point 0.1 Å from the highest Si atom", "note": "The run in r²SCAN was stopped early, at 131 fs. Its own record lists a doubt.", "r²SCAN": 6.12}, {"member": "point 1 of an evenly scattered sequence", "note": "Its own record lists a doubt.", "r²SCAN": 13.69}]}, {"quantity": "the potential energy at the step with the greatest force on the projectile, in eV", "methods_and_checks": ["Single points in VASP on structures from one r²SCAN trajectory for each member, counted from the slab at rest and the projectile far away. All the methods share those structures, and what an impact leaves is partly chance, so their agreement doesn't make a jump between members a trend. No such energy has been checked against a measurement."], "members": [{"member": "a point 0.1 Å from the highest Si atom", "note": "The run in r²SCAN was stopped early, at 131 fs. Its own record lists a doubt.", "r²SCAN": 10.28, "r²SCAN+rVV10": 10.21, "PBEsol": 9.3, "RPBE": 10.48}, {"member": "point 1 of an evenly scattered sequence", "note": "Its own record lists a doubt.", "r²SCAN": 9.38, "r²SCAN+rVV10": 9.31, "PBEsol": 8.36, "RPBE": 9.54}], "agreement": {"margin": 0.2, "all methods": {"on_each_member's_sign": {"agree": 2, "disagree": 0}, "on_each_pair's_order": {"agree": 1, "disagree": 0}}, "r²SCAN+rVV10 against r²SCAN": {"on_each_member's_sign": {"agree": 2, "disagree": 0}, "on_each_pair's_order": {"agree": 1, "disagree": 0}, "mean_difference": -0.07, "mean_absolute_difference_as_percent_of_the_mean_size": 0.7, "mean_absolute_difference_in_changes_between_members_as_percent_of_their_mean_size": 0.0}, "PBEsol against r²SCAN": {"on_each_member's_sign": {"agree": 2, "disagree": 0}, "on_each_pair's_order": {"agree": 1, "disagree": 0}, "mean_difference": -1.0, "mean_absolute_difference_as_percent_of_the_mean_size": 10.2, "mean_absolute_difference_in_changes_between_members_as_percent_of_their_mean_size": 4.4}, "RPBE against r²SCAN": {"on_each_member's_sign": {"agree": 2, "disagree": 0}, "on_each_pair's_order": {"agree": 1, "disagree": 0}, "mean_difference": 0.18, "mean_absolute_difference_as_percent_of_the_mean_size": 1.8, "mean_absolute_difference_in_changes_between_members_as_percent_of_their_mean_size": 4.4}}}]}